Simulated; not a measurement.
{"formula": "Zr2Ru6C", "space_group": "Fm-3m", "property": "electric field gradients and quadrupole couplings", "method": {"name": "r²SCAN", "program": "dft", "known_error": "In our tests on 74 crystals, 83 quadrupole couplings of various elements lay typically 10% from the measured ones, and within 25% four times in five, though small ones can be far off."}, "notes": ["The gradients are for atoms at rest. Vzz is the tensor's principal value of largest size. A coupling is the size of eQVzz/h, for the isotope's tabulated quadrupole moment Q (Stone, IAEA, INDC(NDS)-0833, 2021)."], "structure": {"cell": {"a": 7.988}, "sites": [["Zr", "8c", 0.25, 0.25, 0.25], ["Ru", "24e", 0.2571, 0, 0], ["C", "4a", 0, 0, 0]], "relaxed_in": "r²SCAN", "starting_structure": "a calculated one, made by putting other elements into a structure from the Materials Project or the Crystallography Open Database and relaxing it with the learned potential PET-OMat"}, "values": {"sites": {"Zr": {"Vzz_1e21_V_per_m2": 0.0}, "Ru": {"Vzz_1e21_V_per_m2": -5.9, "asymmetry": 0.0, "Vzz_axis": "along ⟨100⟩ (towards a neighbouring C)", "isotope": "101Ru", "quadrupole_coupling_size_MHz": 65.7, "highest_NQR_line_MHz": 19.7}, "C": {"Vzz_1e21_V_per_m2": 0.0}}}, "ground_state": {"method": "r²SCAN", "program": "dft", "energy_above_hull_meV_per_atom": 44, "magnetic_order": "none"}, "notes_on_the_results": {"notes": ["Among the atoms of Ru, Vzz lies along 3 different directions.", "By Löwdin's projections, Ru's d orbitals hold 7.27 electrons, and dxy + dx²−y² − (dxz + dyz)/2 − dz² is +0.23, with z along the axis of Vzz. These counts move charge from anions to cations, so they compare only between sites with like neighbours, and to about 0.03 electron. A positive imbalance makes Vzz more positive, but uneven p orbitals, which aren't counted, often outweigh it."]}, "run_times": {"this_property": ["r²SCAN single point with electric field gradients, 2 runs (9 atoms): 12 s (11×11×11 k-mesh) and 19 s (15×15×15 k-mesh) on 4 vCPUs (AMD EPYC).", "r²SCAN single point (9 atoms, 9×9×9 k-mesh): 10 s on 4 vCPUs (AMD EPYC).", "Together these used 2.7 vCPU-minutes."]}}